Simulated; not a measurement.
{"formula": "NaNiO2", "space_group": "C2/m", "property": "relaxed structure and ground state", "method": {"name": "revPBE+D3", "program": "dft", "in_general": "The crystal is relaxed with density functional theory in a plane-wave PAW code, using revPBE+D3, with spin. That is revPBE, a GGA functional, with the D3(BJ) correction for dispersion forces. DFT starts from a learned potential's guess (PET-MAD or PET-OMat) where that lies near the starting structure, and from the starting structure too where the guess goes far. A few collinear magnetic orders are tried wherever a moment survives, and the relaxation keeps the starting symmetry unless such an order lowers it. All this is at 0 K, for perfectly ordered crystals, without zero-point energy, spin–orbit coupling or a Hubbard U.", "caveats": ["The ground state's runs didn't search the filling of the open d or f shell, so a state of lower energy, perhaps with a gap, may have been missed."]}, "structure": {"cell": {"a": 5.383, "b": 2.842, "c": 5.538, "beta": 110.83}, "sites": [["Na", "2a", 0, 0, 0], ["Ni", "2d", 0, 0.5, 0.5], ["O", "4i", 0.2134, 0, 0.6975]], "relaxed_in": "revPBE+D3", "starting_structure": "a measured one from the Crystallography Open Database", "before_relaxation": {"space_group": "C2/m", "cell": {"a": 5.33, "b": 2.86, "c": 5.59, "beta": 110.5}, "sites": [["Na", "2a", 0, 0, 0], ["Ni", "2d", 0, 0.5, 0.5], ["O", "4i", 0.222, 0, 0.705]]}}, "values": {"volume_Å3_per_atom": 9.9, "density_g_per_cm3": 4.77, "formation_energy_eV_per_atom": -1.125, "band_gap_eV": 0.08, "least_direct_gap_eV": 0.48, "magnetic_order": "antiferromagnetic", "net_spin_moment_μB_per_formula_unit": 0.0, "largest_atomic_spin_moment_μB": 0.71}, "measured": ["Measured at an unlisted temperature: a = 5.330 Å, b = 2.860 Å, c = 5.590 Å and β = 110.50° (Dyer et al., Journal of the American Chemical Society 76, 1499, 1954; COD 4124638). The relaxed volume is 0.8% smaller. In the measured cell, the relaxed fractional coordinates put every atom within 0.05 Å of its measured place."], "notes_on_the_results": {"notes": ["Relaxed NaNiO₂: space group C2/m, 4 atoms in the primitive cell, 9.90 Å³ per atom, 4.77 g/cm³", "Neighbours: Na has 6 O (4 at 2.32 and 2 at 2.34 Å) [NaO₆ octahedron, angles 76 to 104°]. Ni has 6 O (4 at 1.91 and 2 at 2.19 Å) [NiO₆ octahedron, uneven bonds, angles 84 to 96°]. O has 3 Ni (2 at 1.91 and 1 at 2.19 Å, the nearest two 96° apart) and 3 Na (2 at 2.32 and 1 at 2.34 Å). The shortest Na–Na distance is 2.84 Å, Ni–Ni 2.84 Å and Na–Ni 3.10 Å.", "Formation energy: −1.125 eV per atom, from bcc Na (space group Im-3m), ferromagnetic fcc Ni (space group Fm-3m) and O₂ molecules.", "Magnetism: undecided, since the lowest states are too close to rank with confidence. One has a net moment of 1.0 μB per formula unit, and the results here are for another, which is antiferromagnetic, with no net moment. Spins are parallel out to 5.38 Å, and opposed in all of the Ni–Ni pairs at 5.42 Å and in all at 5.54 Å. The spins form alternating (001) layers, 5.2 Å apart. The moments within atomic spheres, whose radii are about 0.4 of each atom's shortest bond and so grow with it, are Ni ±0.71, O ±0.11 μB.", "This is the lowest state found from 12 collinear starts. On the structure relaxed from parallel spins, rougher runs with fewer k-points give the states these energies in meV per Ni, by the share of Ni–Ni pairs that are opposed: this order (none at 2.84 Å, none at 3.04 Å, none at 5.38 Å and all at 5.42 Å), −0.9; none at 2.84 Å, none at 3.04 Å, none at 5.38 Å and half at 5.42 Å, −0.4; parallel, 0; none at 2.84 Å, half at 3.04 Å, all at 5.38 Å and half at 5.42 Å, 0.0; all at 2.84 Å, half at 3.04 Å, none at 5.38 Å and half at 5.42 Å, +4.6. With the full k-points, and relaxed only where that promised a gain, this state lies 1.0 meV per Ni below parallel spins. Relaxing this order promised next to no gain, so its structure is the one to which the parallel start relaxed. The list leaves out further states, from +0.9 up.", "Band gap (revPBE+D3): 0.08 eV, indirect. The least direct gap is 0.48 eV. That is in the zone of the magnetic cell, which is twice as large as the crystal's primitive cell and folds its bands."]}, "run_times": {"this_calculation": ["revPBE+D3 single point, 16 runs: from 4 s (4 atoms, 240 k-points, spin-polarised) to 13 s (16 atoms, 120 k-points, spin-polarised, light settings) on 4 vCPUs (AMD EPYC), summing to 1.8 min.", "revPBE+D3 single point, 3 runs (spin-polarised): from 13 s (8 atoms, 2,880 k-points) to 24 s (16 atoms, 144 k-points, light settings) on 16 vCPUs, summing to 58 s.", "revPBE+D3 relaxation (4 atoms, 500 k-points, spin-polarised, 7 steps): 9 s on 4 vCPUs (AMD EPYC).", "revPBE+D3 relaxation, 3 runs (4 atoms, spin-polarised): from 10 s (980 k-points, 2 steps) to 46 s (5,760 k-points, 3 steps) on 16 vCPUs, summing to 97 s.", "revPBE+D3 single point with band energies, 3 runs (8 atoms, 2,880 k-points, spin-polarised): from 12 s (bands at 15 k-points) to 22 s (bands at 39 k-points) on 16 vCPUs, summing to 50 s.", "s-dftd3, D3 dispersion energies at several volumes (4 atoms): 1 s on 4 vCPUs (AMD EPYC).", "Together these used 63 vCPU-minutes."]}}